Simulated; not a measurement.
{"formula": "BaV2O6·H2O", "space_group": "P2_12_12_1", "property": "the elastic constants, and the bulk, shear and Young's moduli", "method": {"name": "small strains, starting from the crystal as relaxed in LAK", "program": "VASP 6.6.1", "run_in": "LAK", "as_run": ["VASP strained the relaxed crystal, in LAK."], "in_general": "The cell is strained slightly along each independent direction, its atoms are relaxed, and the elastic constants are read from the stresses, in the ground state's own method and magnetic order. The moduli are Hill's means for a dense polycrystal at 0 K. They say how a perfect crystal gives at first, and nothing of when it yields or breaks. Our DFT code, VASP or ABINIT gives the forces and stresses, and our own scripts fit the constants to them. Outside our DFT code they also relax the atoms, and they correct VASP's stress for its cutoff."}, "notes": ["VASP strained the relaxed crystal, in LAK."], "caution": "Some of these results are doubtful; see the notes after them.", "values": {"bulk_modulus_in_GPa": null, "shear_modulus_in_GPa": null, "Young's_modulus_in_GPa": null}, "structure": {"cell": {"a": 7.438, "b": 9.037, "c": 9.784}, "sites": [["Ba", "4a", 0.2391, 0.1019, 0.4749], ["V", "4a", 0.0301, 0.7698, 0.6772], ["V", "4a", 0.2231, 0.4972, 0.4925], ["O", "4a", 0.0087, 0.2361, 0.6598], ["O", "4a", 0.054, 0.5946, 0.5905], ["O", "4a", 0.1067, 0.3802, 0.396], ["O", "4a", 0.1046, 0.8583, 0.3329], ["O", "4a", 0.1396, 0.6011, 0.0876], ["O", "4a", 0.1576, 0.372, 0.8899], ["O", "4a", 0.2131, 0.8724, 0.6711], ["H", "4a", 0.0118, 0.8729, 0.2637], ["H", "4a", 0.1469, 0.7582, 0.3199]], "relaxed_in": "LAK", "starting_structure": "one from the Crystallography Open Database (Avtamonova et al., Izvestiya Akademii Nauk SSSR, Neorganicheskie Materialy, 1988), to which we added H by geometry"}, "notes_on_the_results": {"notes": ["Stiffness: a strain of about 1% moves atoms by up to 0.16 Å, too far for the stresses to be taken as linear in it, so there are no reliable elastic constants. The crystal is very soft along that motion, or unstable. Atoms of the site O4 move furthest, one of them roughly along [101], under the strain ε₃ = −1%, ε₆ = +1.5% (x along a and y in the plane of a and b).", "A linear fit to the stresses all the same gives, in GPa, C₁₁ = 70.6, C₁₂ = 34.3, C₁₃ = 31.6, C₂₂ = 86.0, C₂₃ = 32.4, C₃₃ = 26.7, C₄₄ = 16.2, C₅₅ = 22.9, C₆₆ = 28.6 (atoms relaxed under strains of about 1%, x along a and y in the plane of a and b). Hill's mean of those gives a bulk modulus of 33.7 GPa and a shear modulus of 15.1 GPa. These numbers may be far off, and don't count as results."]}, "run_times": {"this_calculation": ["The learned potential PET-OMat, finite-difference Hessian to precondition DFT's relaxation, 6 runs (48 atoms): 38 to 40 s each on 4 vCPUs (AMD EPYC), summing to 3.9 min.", "VASP, LAK relaxation in a fixed cell for the elastic constants, unconverged, 5 runs (48 atoms, 36 k-points, 26 steps): 1.9 to 3.0 h each on 32 vCPUs, summing to 12 h.", "VASP, LAK single point for the elastic constants, 5 runs (48 atoms, 36 k-points): 13 to 20 min each on 16 vCPUs, summing to 84 min.", "VASP, LAK relaxation in a fixed cell for the elastic constants (48 atoms, 36 k-points, 14 steps): 91 min on 32 vCPUs (AMD EPYC).", "Together these used 456 vCPU-hours."]}}